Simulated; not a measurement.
{"formula": "Cd4As2I3", "space_group": "Pa-3", "property": "relaxed structure and ground state", "method": {"name": "r²SCAN", "program": "VASP 6.6.1", "in_general": "The crystal is relaxed with density functional theory in VASP, a plane-wave PAW code, using r²SCAN, a meta-GGA functional, with spin. DFT starts from a learned potential's guess (PET-MAD or PET-OMat) where that lies near the starting structure, and from the starting structure too where the guess goes far. A few collinear magnetic orders are tried wherever a moment survives, and the relaxation keeps the starting symmetry unless such an order lowers it. All this is at 0 K, for perfectly ordered crystals, without zero-point energy, spin–orbit coupling, a Hubbard U or long-range dispersion forces. VASP gives the energies, forces and stresses, and our own optimiser moves the atoms and the cell, with the stress corrected for the finite cutoff.", "caveats": ["Spin–orbit coupling, which is left out, may narrow this gap. In our tests on 207 iodides, pooled over methods from PBE and r²SCAN to hybrids and G₀W₀, it took 0.2 eV off the gap in the median, and up to 0.5."]}, "values": {"volume_Å3_per_atom": 31.48, "density_g_per_cm3": 5.74, "formation_energy_eV_per_atom": -0.473, "cohesive_energy_eV_per_atom": 2.0, "band_gap_eV": 1.78, "least_direct_gap_eV": 1.78, "magnetic_order": "none"}, "structure": {"cell": {"a": 13.136}, "sites": [["Cd", "8c", 0.2199, 0.2199, 0.2199], ["Cd", "24d", 0.0012, 0.2434, 0.5357], ["As", "8c", 0.1064, 0.1064, 0.1064], ["As", "8c", 0.4466, 0.4466, 0.4466], ["I", "24d", 0.0622, 0.7399, 0.6855]], "relaxed_in": "r²SCAN", "starting_structure": "a measured one from the Crystallography Open Database", "before_relaxation": {"space_group": "Pa-3", "cell": {"a": 12.993}, "sites": [["Cd", "8c", 0.2176, 0.2176, 0.2176], ["Cd", "24d", 0.0048, 0.2417, 0.5341], ["As", "8c", 0.1033, 0.1033, 0.1033], ["As", "8c", 0.4467, 0.4467, 0.4467], ["I", "24d", 0.0631, 0.7433, 0.6862]]}}, "measured": ["Measured at an unlisted temperature: a = 12.993 Å (Gallay et al., Acta Crystallographica B, 1975; COD 1001624). The relaxed volume is 3.3% larger. In the measured cell, the relaxed fractional coordinates put every atom within 0.07 Å of its measured place."], "notes_on_the_results": {"notes": ["Relaxed Cd₄As₂I₃: space group Pa-3, 72 atoms in the primitive cell, 31.48 Å³ per atom, 5.74 g/cm³", "Neighbours: Cd1 has 1 As at 2.58 Å and 3 I at 2.95 Å [CdAsI₃, with angles of 90 and 125°]. Cd2 has 2 As at 2.58 and 2.61 Å (148° apart) and 4 I at 3.03 to 3.76 Å [1 more I at 4.50 Å]. As1 has 4 Cd at 2.58 Å. As2 has 1 As at 2.43 Å and 3 Cd at 2.61 Å. I has 5 Cd at 2.95 to 3.76 Å. The shortest Cd–Cd distance is 3.79 Å.", "Formation energy: −0.473 eV per atom, from hcp Cd (space group P6_3/mmc), black As (space group Cmce, not its usual form) and solid I₂ (space group Cmce).", "Magnetism: no moments survive from a start with parallel spins.", "Band gap (r²SCAN): 1.78 eV, direct, at Γ. Spin–orbit coupling, which is left out, may narrow this gap. In our tests on 207 iodides, pooled over methods from PBE and r²SCAN to hybrids and G₀W₀, it took 0.2 eV off the gap in the median, and up to 0.5."]}, "run_times": {"this_calculation": ["The learned potential PET-MAD, first guess at the structure, which DFT may not use (72 atoms): 12 s on 4 vCPUs (Intel Xeon).", "VASP, r²SCAN single point, 2 runs (72 atoms): 39 min (4 k-points, spin-polarised, light settings) and 46 min (3×3×3 k-mesh) on 16 vCPUs.", "The learned potential PET-OMat, finite-difference Hessian to precondition DFT's relaxation (72 atoms): 12 s on 4 vCPUs (Intel Xeon).", "VASP, r²SCAN relaxation (72 atoms, 4 k-points, 4 steps): 78 min on 16 vCPUs (Intel Xeon).", "VASP, r²SCAN single point with band energies (72 atoms, 4 k-points, bands at 8 k-points): 68 min on 16 vCPUs (AMD EPYC).", "Together these used 61 vCPU-hours."]}}